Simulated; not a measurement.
{"formula": "Cs2RbRuCl6", "space_group": "Fm-3m", "property": "refractive index and optical absorption", "method": {"name": "r²SCAN+rVV10 by independent particles, moved to HSE06's gap, without excitons, local fields, phonons or spin–orbit coupling", "program": "dft", "known_error": "We have no test on magnets, and in our tests on 54 other crystals with direct gaps over 1.2 eV, it missed the refractive index measured below the gap by 3% on average."}, "notes": ["The onsets share the error of HSE06's gap. In our one test on a magnet of a 4d or 5d metal HSE06's gap was about 2 eV wider than the measured one, and in 44 magnetic insulators of 3d metals it missed by 0.7 eV on average.", "The remaining notes are on the crystal's structure and ground state.", "Without a U, the gap in r²SCAN+rVV10 of a compound with moments on an open d shell can be several times too narrow.", "r²SCAN+rVV10 can choose the wrong magnetic order, or give one to a crystal that really has none."], "caution": "Some of these results are doubtful; see the notes after them.", "structure": {"cell": {"a": 10.765}, "sites": [["Cs", "8c", 0.25, 0.25, 0.25], ["Rb", "4a", 0, 0, 0], ["Ru", "4b", 0.5, 0.5, 0.5], ["Cl", "24e", 0.2805, 0, 0]], "relaxed_in": "r²SCAN+rVV10", "starting_structure": "a calculated one from the Alexandria database"}, "values": {"refractive_index_at_long_wavelengths": 1.75, "electronic_permittivity": 3.08, "refractive_index_at_589_nm": 1.87, "abbe_number": null, "onset_of_direct_absorption_at_1_per_μm_eV": 2.21, "onset_above_band_gap_eV": 0.14, "onset_of_direct_absorption_at_10_per_μm_eV": 2.33, "direct_absorption_at_589_nm_per_μm": 0, "efficiency_of_an_ideal_solar_cell_0.5_μm_thick_by_direct_absorption_percent": 5.2}, "ground_state": {"method": "r²SCAN+rVV10", "program": "dft", "energy_above_hull_meV_per_atom": 27, "magnetic_order": "ferromagnetic", "kind_of_order_is_decided_in_this_method": false}, "notes_on_the_results": {"notes": ["Every transition is moved up by 1.52 eV, which makes the least direct gap 2.21 eV, as in HSE06. The band gap in HSE06 is 2.07 eV, and without phonons nothing is absorbed between the two.", "The transition across r²SCAN+rVV10's least direct gap, at X, is forbidden or nearly so: its Kane energy 2|p|²/m is under 0.01 eV. No transition at that point up to 3.0 eV higher has a mean Kane energy of 1 eV.", "Up to 9 eV, the mean ε₂, smoothed by 0.1 eV, has peaks of 0.69 at 2.3 eV, 1.3 at 4.8 eV, 3.7 at 6.2 eV and 5.0 at 7.7 eV.", "The mean index doesn't rise from 656 nm to 486, where it is 1.81 and 1.72, so it has no Abbe number.", "Sunlight (AM1.5G) offers 13.1 mA/cm² above the band gap of 2.07 eV, of which a film 500 nm thick on a mirror, with no reflection at its front, absorbs 3.3 by direct transitions. With only the radiative loss of a perfect absorber with that gap, a film's efficiency would be 5.2%. That is as uncertain as the absorption near the edge.", "The shift exceeds the gap that it corrects, so the strength of the absorption near the edge is uncertain. Where that absorption is strong, the index is uncertain too, even at long wavelengths. In a magnet one shift for all transitions is crude, and those within an ion's own shell, which colour many such crystals, are missing. Its magnetic order, with its orbitals, has less symmetry than the given structure, and so adds to any difference between polarisations. Domains, or warmth, would average that part out.", "The order of its spins splits polarisations that the given structure makes alike, so the spread of the onsets is unsure, and the birefringence may owe something to that order.", "The remaining notes are on the crystal's structure and ground state.", "The magnetic order is undecided, since the lowest states are too close to rank with confidence.", "The gap depends on the order: in r²SCAN+rVV10 and on the same k-points, another state, with opposed spins and no net moment, has a gap that is 0.09 eV wider.", "A distortion to a lower symmetry strains the crystal by up to 0.2% and shifts atoms by up to 0.01 Å, which is averaged out in the structure that is given.", "The ground state leaves out spin–orbit coupling, which is strong on Ru, and can change or remove the moments, and with them the order and any gap."]}, "run_times": {"this_property": ["HSE06 single point with band energies (10 atoms, 3×3×3 k-mesh, bands at 6 k-points, spin-polarised): 59 s on 16 vCPUs (Intel Xeon).", "r²SCAN+rVV10 single point with independent-particle optics (10 atoms, 5×5×5 k-mesh, 103 bands, k·p interpolation between the k-points, spin-polarised): 37 s on 16 vCPUs (Intel Xeon).", "r²SCAN+rVV10 single point with independent-particle optics (10 atoms, 5×5×5 k-mesh, 1 k-point for the optics, 22 empty bands, spin-polarised): 50 s on 16 vCPUs (Intel Xeon).", "Together these used 39 vCPU-minutes."]}}